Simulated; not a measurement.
{"material": "amorphous SiO₂", "defect": "P in place of O", "method": "These results are calculated by density functional theory, in the hybrid HSE06 unless a key names another functional. The film is modelled by 6 periodic cells, with no surface, which were chosen from 12 for a low energy, a wide gap and few dangling bonds. First the learned potential PET-MAD-S 1.6 quenched them from the melt at about 80 K/ps, with springs to keep hot anions from pairing. r²SCAN then aged each by keeping whichever of over 100 local disturbances lowered it, and r²SCAN+rVV10 relaxed it to zero stress. Plain r²SCAN then relaxed its atoms once more. Each site is a random O atom of a cell. The film only relaxes about the defect, and isn't melted or annealed with it, so an impurity that was there during growth may be bonded otherwise. Our plane-wave PAW DFT code relaxed each charge at fixed volume and spin, first in r²SCAN (500 eV) from distorted starts and from the neighbouring charges' structures, and then in HSE06 (450 eV) from the best of those, at the k-point (¼, ¼, ¼), with Γ too for the band edges. Spin–orbit coupling and zero-point motion are left out. Charged cells have Kumagai and Oba's correction, and vertical levels that of Gake et al., both in our own code, with the film's dielectric constants from perturbation theory in r²SCAN, at Γ in one to three of its cells.", "known_error": "In our tests, mostly on vacancies, H and main-group guests in oxides and nitrides, a site's thermodynamic level in HSE06 moved by 0.05 eV in VASP at the same structures (root mean square), by 0.2 in a cell four times as large, and by 0.2 with 60% more starts, which moved a mean of six sites by 0.1. Most hardly moved, and a few by 1 eV or more. Those starts moved HSE06's vertical levels by 0.4 eV, and formation energies in both HSE06 and r²SCAN by 0.2, apart from two sites in Si₃N₄. Where we compared them, HSE06's gaps of such cells lay from about 1.5 eV under measured ones (SiO₂ and AlN) to about 1 over (Nb₂O₅), so whether a level near an edge is in a real film's gap isn't settled.", "check_against_measurements": "In HSE06, eleven vertical levels in amorphous oxides were 0.9 eV from measured absorption, photoemission and detrapping energies (root mean square), which misses our bar of 0.6, though an absorption also has the attraction that these leave out. The error in a change was 1.2 eV, against 2.1 for predicting none. HSE06's thermodynamic levels in two silicate glasses failed against redox potentials in melts: under 80% of pairs were in order, and changes were worse than predicting none. A melt compensates each charge and these cells don't, and the errors follow the defect's charge, by about 1 eV for each unit.", "warnings": ["Some of these results are doubtful; see the notes after them."], "definitions": "A level is the Fermi level at which two relaxed charges are equal in energy, whatever barrier lies between them. A vertical level keeps the atoms of its first charge, and has no attraction between electron and hole. Each method's edges are its own highest filled and lowest empty levels of the same cell with nothing added. They can be tail states, and they and the film's own traps can lie on the miscoordinated atoms that a fast quench leaves. U is the level at which a charge gains an electron less that at which it loses one. It is given only at sites where every carrier is on or beside the defect, so its mean needn't be the difference of the mean levels. A carrier counts as spread if under about half of it lies in a sphere of 15 atoms' volume. So small a cell can't hold a shallow, hydrogen-like state. A state with no unpaired electron is spin-restricted. Each method has its own state of each charge, which is the lowest that it found, except that one with a spread carrier has to be 0.7 eV lower to count, and one with a carrier trapped elsewhere 0.5 eV. Charges that weren't tried can be lower, as the film itself can trap further carriers. A bond is any contact within 0.45 Å of the covalent radii's sum that no third atom bridges at over 80°. Formation energies have the Fermi level at the method's own valence edge, and exchange atoms with black P and O₂ molecules. They leave out what the glass itself gained, where undoing the defect shows a gain. An atom's spin or share is that in its Voronoi cell.", "charges_tried": ["+1", "0", "−1"], "site": "3 of 6", "place_angstrom": [8.51, 7.28, 8.47], "bonds_of_the_O_that_was_there_in_r2scan": "Si at 1.60, Si at 1.62 Å", "the_host_cells_atoms_by_number_of_bonds_in_r2scan": {"O": {"2": 72}, "Si": {"4": 36}}, "structure_before_relaxing_made_from_the_r2scan_host": {"lattice_angstrom": [[11.573, 0.278, -0.173], [0.278, 11.647, -0.398], [-0.173, -0.398, 12.012]], "positions_angstrom": {"O1": [11.55, 1.8, 0.83], "O2": [6.22, 11.76, 7.34], "O3": [9.06, 4.94, 7.55], "O4": [9.46, 1.67, 4.5], "O5": [2.82, 9.29, 10.07], "O6": [7.83, 0.16, 9.58], "O7": [5.97, 9.45, 3.18], "O8": [5.04, 8.09, 9.3], "O9": [9.36, 8.62, 0.98], "O10": [10.92, 0.62, 6.37], "O11": [7.13, 5.08, 9.16], "O12": [0.29, 8.32, 0.13], "O13": [6.18, 2.17, 6.28], "O14": [11.46, 4.52, 8.47], "O15": [6.84, 6.25, 6.73], "O16": [9.42, 6.23, 2.07], "O17": [9.95, 2.42, 8.13], "O18": [7.97, 3.73, 5.26], "O19": [4.25, 6.67, 6.3], "O20": [4.4, 7.66, 2.12], "O21": [3.64, 11.32, 11.55], "O22": [7.16, 9.54, 8.37], "O23": [1.06, 10.72, 11.32], "O24": [9.03, 8.34, 3.58], "O25": [0.81, 1.28, 8.5], "O26": [10.84, 4.31, 1.14], "O27": [2.21, 3.88, 9.85], "O28": [11.27, 8.5, 5.04], "O29": [9.69, 3.98, 3.41], "O30": [7.28, 8.12, 10.61], "O31": [9.84, 0.25, 11.17], "O32": [7.1, 7.46, 2.0], "O33": [9.38, 9.54, 9.69], "O34": [6.67, 11.41, 4.75], "O35": [1.03, 6.26, 1.43], "O36": [5.77, 2.05, 1.22], "O37": [2.91, 9.65, 0.79], "O38": [0.55, 5.64, 10.83], "O39": [10.62, 11.47, 8.32], "O40": [3.7, 2.53, 2.79], "O41": [3.81, 9.52, 7.5], "O42": [4.88, 0.26, 3.14], "O43": [10.87, 10.9, 0.81], "O44": [11.3, 9.16, 2.58], "O45": [2.97, 0.24, 9.46], "O46": [2.83, 4.79, 7.46], "O47": [3.2, 2.32, 7.94], "O48": [2.83, 7.27, -0.07], "O49": [8.33, 0.5, 6.56], "O50": [5.54, 6.06, 10.92], "O51": [5.14, 8.74, -0.09], "O52": [2.07, 9.24, 5.57], "O53": [10.55, 3.68, 5.95], "O54": [6.18, 2.53, 3.71], "O55": [4.28, 10.4, 4.9], "O56": [2.76, 7.27, 8.41], "O57": [4.34, 1.89, 10.96], "O58": [1.81, 7.33, 3.75], "O59": [1.57, 6.69, 6.22], "O60": [5.64, 11.17, 9.85], "O61": [9.91, 10.68, 4.3], "O62": [0.06, 3.0, 11.02], "O63": [4.72, 4.18, 9.17], "O64": [2.75, 4.99, 2.92], "O65": [5.87, 7.0, 4.3], "O66": [11.7, 5.56, 3.37], "O67": [1.82, 3.33, 1.11], "O68": [5.49, 4.56, 5.28], "O69": [2.43, 0.01, 6.89], "O70": [6.23, 3.59, 11.29], "O71": [4.28, 4.17, 0.85], "Si72": [10.28, 3.91, 7.55], "Si73": [9.55, 11.15, 9.48], "Si74": [2.54, 10.13, 11.44], "Si75": [1.23, 6.99, 0.02], "Si76": [10.85, 9.31, 1.02], "Si77": [2.36, 0.97, 8.18], "Si78": [3.82, 8.29, 0.74], "Si79": [5.73, 7.65, 10.69], "Si80": [1.28, 7.89, 5.18], "Si81": [9.57, 0.42, 5.51], "Si82": [10.37, 9.19, 3.91], "Si83": [8.11, 8.6, 9.3], "Si84": [7.85, 5.89, 7.96], "Si85": [3.59, 8.6, 8.82], "Si86": [5.63, 6.13, 5.65], "Si87": [6.75, 11.07, 8.69], "Si88": [8.7, 7.67, 2.13], "Si89": [5.91, 4.7, 10.13], "Si90": [0.65, 4.19, 10.08], "Si91": [2.87, 6.34, 7.09], "Si92": [5.47, 10.8, 3.89], "Si93": [10.89, 1.11, 7.92], "Si94": [5.82, 7.87, 2.92], "Si95": [3.24, 10.19, 6.12], "Si96": [6.72, 0.65, 6.44], "Si97": [4.03, 0.35, 10.66], "Si98": [0.32, 3.05, 0.6], "Si99": [9.45, 3.27, 4.8], "Si100": [10.43, 5.05, 2.49], "Si101": [5.29, 3.13, 0.09], "Si102": [1.47, 5.98, 2.95], "Si103": [3.26, 3.78, 8.63], "Si104": [3.12, 3.77, 1.92], "Si105": [5.14, 1.8, 2.71], "Si106": [6.44, 3.27, 5.12], "Si107": [11.2, 0.36, 0.21], "P108": [8.51, 7.28, 8.47]}}, "gap_in_hse06_ev": 7.48, "gap_in_r2scan_ev": 6.37, "levels": [{"charges": "+1/0", "above_valence_edge_in_hse06_ev": 1.99, "below_conduction_edge_in_hse06_ev": 5.49, "above_valence_edge_in_r2scan_ev": 1.04}, {"charges": "0/−1", "above_valence_edge_in_hse06_ev": 4.86, "below_conduction_edge_in_hse06_ev": 2.62, "above_valence_edge_in_r2scan_ev": 3.97}], "vertical_levels": [{"from_charge": "+1", "to_charge": "0", "above_valence_edge_in_hse06_ev": 5.7, "below_conduction_edge_in_hse06_ev": 1.78}, {"from_charge": "0", "to_charge": "+1", "above_valence_edge_in_hse06_ev": 0.41, "below_conduction_edge_in_hse06_ev": 7.07}, {"from_charge": "0", "to_charge": "−1", "above_valence_edge_in_hse06_ev": 5.82, "below_conduction_edge_in_hse06_ev": 1.66}, {"from_charge": "−1", "to_charge": "0", "above_valence_edge_in_hse06_ev": 3.89, "below_conduction_edge_in_hse06_ev": 3.59}], "u_by_charge_in_hse06_ev": {"0": 2.87}, "states_in_hse06": [{"charge": "+1", "unpaired_electrons": 0, "carriers": "on or beside the defect", "lowest_of_the_charges_tried_at_fermi_levels": "below 1.99 eV", "formation_energy_in_r2scan_ev": 5.03, "correction_included_in_hse06_ev": 0.5, "bonds_of_the_added_P": "O at 1.94, Si at 2.13, Si at 2.27 Å", "new_bonds_between_anions": ["O30–P108 at 1.94 Å"], "other_minima": [{"uncorrected_energy_over_this_in_hse06_ev": 0.45, "unpaired_electrons": 2}], "unpaired_electrons_tried_in_either_method": [0, 2], "starts": {"HSE06": 2, "r²SCAN": 13}, "largest_force_ev_per_angstrom": 0.009, "relaxed_positions_of_atoms_that_moved_over_0.15_angstrom": {"O1": [11.8, 1.76, 0.94], "O3": [9.16, 5.15, 7.54], "O4": [9.55, 1.78, 4.44], "O6": [7.79, 0.36, 9.8], "O11": [7.05, 4.35, 8.78], "O13": [6.03, 2.1, 6.19], "O16": [9.55, 6.31, 2.0], "O18": [7.95, 3.64, 5.44], "O22": [7.35, 9.68, 8.47], "O26": [10.82, 4.16, 1.29], "O29": [9.5, 4.21, 3.51], "O30": [7.4, 7.93, 10.5], "O31": [10.04, 0.54, 11.2], "O33": [9.44, 9.84, 10.0], "O37": [3.07, 9.56, 0.74], "O39": [10.45, 11.57, 8.3], "O47": [3.04, 2.3, 7.87], "O49": [8.32, 0.65, 6.46], "O50": [5.84, 5.9, 10.48], "O51": [5.22, 8.4, -0.19], "O63": [4.59, 4.02, 9.15], "Si73": [9.56, 11.45, 9.63], "Si78": [3.88, 8.15, 0.71], "Si79": [5.77, 7.48, 10.52], "Si83": [8.35, 8.85, 9.39], "Si84": [7.68, 5.59, 7.96], "Si87": [6.81, 11.21, 8.77], "Si89": [5.92, 4.38, 9.93], "Si103": [3.12, 3.73, 8.59], "P108": [8.67, 6.76, 9.63]}}, {"charge": "0", "unpaired_electrons": 1, "carriers": "on or beside the defect", "lowest_of_the_charges_tried_at_fermi_levels": "above 1.99 eV and below 4.86 eV", "formation_energy_in_r2scan_ev": 6.07, "bonds_of_the_added_P": "Si at 2.20, Si at 2.23 Å", "atoms_with_most_spin": [{"atom": "P108", "spin": 0.85}], "unpaired_electrons_tried_in_either_method": [1], "starts": {"HSE06": 1, "r²SCAN": 15}, "largest_force_ev_per_angstrom": 0.022, "relaxed_positions_of_atoms_that_moved_over_0.15_angstrom": {"O1": [11.63, 1.8, 0.97], "O3": [8.74, 4.44, 7.66], "O6": [7.89, 0.34, 9.61], "O10": [10.92, 0.43, 6.43], "O11": [7.01, 5.24, 9.21], "O14": [11.25, 4.48, 8.59], "O17": [10.01, 2.22, 8.2], "O22": [7.24, 9.66, 8.51], "O25": [0.86, 1.1, 8.53], "O29": [9.86, 3.89, 3.44], "O31": [9.91, 0.48, 11.24], "O33": [9.28, 9.76, 10.1], "O39": [10.65, 11.33, 8.44], "O45": [3.13, 0.23, 9.38], "O50": [5.37, 6.11, 10.91], "O60": [5.75, 11.33, 9.96], "Si72": [10.17, 3.73, 7.64], "Si73": [9.56, 11.3, 9.63], "Si83": [8.2, 8.72, 9.44], "Si84": [7.82, 5.74, 7.9], "Si87": [6.83, 11.2, 8.77], "Si93": [10.95, 0.92, 7.97], "P108": [9.33, 7.36, 8.13]}}, {"charge": "−1", "unpaired_electrons": 0, "lowest_of_the_charges_tried_at_fermi_levels": "above 4.86 eV", "formation_energy_in_r2scan_ev": 10.04, "correction_included_in_hse06_ev": 0.35, "bonds_of_the_added_P": "Si at 2.11, Si at 2.14 Å", "unpaired_electrons_tried_in_either_method": [0], "starts": {"HSE06": 1, "r²SCAN": 7}, "largest_force_ev_per_angstrom": 0.041, "relaxed_positions_of_atoms_that_moved_over_0.15_angstrom": {"O3": [8.72, 4.44, 7.62], "O6": [7.89, 0.35, 9.6], "O10": [10.92, 0.44, 6.43], "O11": [7.02, 5.23, 9.2], "O14": [11.28, 4.45, 8.56], "O17": [9.99, 2.22, 8.18], "O18": [7.99, 3.76, 5.08], "O22": [7.23, 9.65, 8.53], "O25": [0.85, 1.12, 8.52], "O29": [9.9, 3.86, 3.43], "O31": [9.91, 0.48, 11.22], "O33": [9.27, 9.76, 10.09], "O39": [10.66, 11.34, 8.44], "O50": [5.39, 6.12, 10.91], "O60": [5.75, 11.35, 9.96], "Si72": [10.14, 3.74, 7.63], "Si73": [9.55, 11.27, 9.62], "Si83": [8.26, 8.64, 9.38], "Si87": [6.84, 11.17, 8.78], "Si93": [10.93, 0.93, 7.97], "P108": [9.43, 7.3, 8.25]}}], "notes_on_the_results": {"warnings": ["HSE06 often shares a hole between two O in silica, as at five of our six sites of Al there, where spin resonance finds it on one."]}}